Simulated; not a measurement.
{"material": "amorphous Si₄₄Se₅₆", "family": "infrared chalcogenide glasses", "design": {"base": "Se", "second": "Si", "second_percent": 44, "third": null, "third_percent": 0, "fourth": null, "fourth_percent": 0}, "nominal_atomic_percent": {"Se": 56.0, "Si": 44.0}, "method": "A learned potential (a NEP) cooled 6 melts of about 100 atoms (starting temperature 1200 K) at 0.7 K/ps, under 0.3 GPa, and another, PET-MAD, annealed them. r²SCAN+rVV10 then relaxed each glass's atoms and volume at 0 K. The melts were cooled under a load, which was chosen to bring six trial glasses near their measured densities. So fast a quench leaves more disorder than a real glass has, and the composition may really crystallise or unmix. VASP then calculated the cells in r²SCAN+rVV10 at one k-point, without spin. A cell counts as relaxed if no force is over 0.15 eV/Å. A learned potential proposes how the ions follow a strain or a field, and directions in which it slides are pinned. That can leave one cell's modulus a fifth too high. The moduli are Voigt's averages, an upper bound. Neighbours are counted within 0.4 Å of the sum of their covalent radii but not across four-membered rings, and their means are over the atoms. The mean bond length averages each kind of bond's median. The formation energy is from the elements' crystals and molecules, whose runs had their own cutoff and k-meshes, with no correction. The electrons' responses are plain r²SCAN's. The spectrum is of independent electrons on a finer mesh, with the empty bands raised by HSE06's shift. Tauc's line is fitted where α is 100,000 to 400,000 per cm. The index is at 1550 nm, from that spectrum alone. The index leaves out the defects' absorption, below the Tauc gap or under 0.25 eV in r²SCAN. A nearly gapless cell's index can be a fifth from the others'.", "check_against_measurements": {"summary": "Against measurements on chalcogenide films and glasses, this method's mean error, and its root-mean-square error in a change, were: density 3% low and 4% (32 cases, and 1 with no value); Young's modulus 14% low and 20% (32 cases); index 7% high and 11% (18 cases); dielectric constant κ 4% high and 24% (8 cases, and 2 with no value); Tauc gap 22% low and 29% (27 cases). Over amorphous materials of all sorts, they were 1% high and 2% for 50 bond lengths, and 1% high and 13% for 53 coordination numbers. Between like materials the Tauc gap did no better than predicting no change. There were too few cases to judge dielectric constant κ. No formation energy or thermal conductivity was compared.", "properties": {"density": {"bar": "met", "least_change_taken_as_resolved": "10%"}, "Young's modulus": {"bar": "missed, with an error in a change of 20%, against a bar of 13% and 44% for predicting no change", "least_change_taken_as_resolved": "22%"}, "refractive index": {"bar": "missed, with an error in a change of 11%, against a bar of 3.5% and 22% for predicting no change", "least_change_taken_as_resolved": "13%"}, "mean bond length": {"bar": "missed, with an error in a change of 2.7% among films, against a bar of 2% and 22% for predicting no change", "least_change_taken_as_resolved": "4%"}, "mean coordination number": {"bar": "missed, with an error in a change of 13% (15% among films), against a bar of 10% and 69% for predicting no change", "least_change_taken_as_resolved": "17%"}}, "failed": {"Tauc gap, between like materials": "an error in a change of 29%, against a bar of 9% and 24% for predicting no change"}}, "remarks": ["Tauc's line is fitted to the cells' mean r²SCAN spectrum of independent electrons, raised by that much, where α is 100,000 to 400,000 cm⁻¹."], "density_g_per_cm3": {"mean": 3.191, "standard_error": 0.085, "cells": 6}, "youngs_modulus_gpa": {"mean": 23.245, "standard_error": 2.486, "cells": 6}, "refractive_index": {"mean": 2.333, "standard_error": 0.056, "cells": 4}, "static_dielectric_constant": {"mean": 6.974, "standard_error": 0.471, "cells": 4}, "tauc_gap_ev": {"mean": 2.205, "standard_error": 0.054, "cells": 4}, "mean_coordination": {"mean": 2.883, "standard_error": 0.003, "cells": 6}, "mean_bond_length_angstrom": {"mean": 2.31, "standard_error": 0.001, "cells": 6}, "formation_energy_ev_per_atom": {"mean": -0.291, "standard_error": 0.002, "cells": 6}, "reuss_lower_bound_on_youngs_modulus_gpa": 20.935, "neighbours": {"Se": {"Si": {"number": 2.024, "median_distance_angstrom": 2.296}}, "Si": {"Se": {"number": 2.576, "median_distance_angstrom": 2.296}, "Si": {"number": 1.402, "median_distance_angstrom": 2.359}}}, "spectrum": {"note": "Near and below the gap it includes the defect states that so fast a quench leaves.", "photon_energy_ev": [1.2, 1.7, 2.2, 2.7, 3.2, 3.7, 4.2, 4.7, 5.2], "epsilon_2": [0.11, 0.342, 0.501, 1.132, 2.175, 3.637, 5.095, 6.261, 7.403]}, "notes_on_the_results": {"remarks": ["HSE06's highest filled and lowest empty levels at Γ, which may be a defect's, lie 0.94, 1.37, 1.03, 1.84 eV apart in the cells. It puts the six levels on each side of the gap 0.52 eV further apart, on average, than r²SCAN does.", "The cells' own indices are 2.424, 2.179, 2.310, 2.412, and those cells' mean density is 3.190 g/cm³."]}, "run_times": ["melt and quench on a learned NEP in LAMMPS, and an anneal on PET-MAD-S 1.6, 6 runs (100 atoms): 1,025 to 1,618 s each on 4 vCPUs (AMD EPYC).", "r²SCAN+rVV10 relaxation in VASP, 6 runs (100 atoms): 520 to 2,048 s each on 16 vCPUs (AMD EPYC, Intel Xeon).", "r²SCAN response to a field in VASP, 4 runs (100 atoms): 1,579 to 2,584 s each on 16 vCPUs (AMD EPYC, Intel Xeon).", "r²SCAN+rVV10 force constants in VASP, 4 runs (100 atoms): 513 to 902 s each on 16 vCPUs (AMD EPYC, Intel Xeon).", "r²SCAN+rVV10 elastic constants in VASP, 6 runs (100 atoms): 1,045 to 1,796 s each on 16 vCPUs (AMD EPYC, Intel Xeon).", "HSE06 levels in VASP, 4 runs (100 atoms): 82 to 238 s each on 16 vCPUs (AMD EPYC, Intel Xeon).", "r²SCAN optical spectrum in VASP, 4 runs (100 atoms): 443 to 926 s each on 16 vCPUs (AMD EPYC, Intel Xeon)."]}